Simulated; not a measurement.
{"material": "TiSi₂ on GaAs(110)", "family": "semiconductors under one contact", "design": {"semiconductor": "GaAs", "face": "(110)", "contact": "TiSi2"}, "name": "TiSi₂ on GaAs(110)", "semiconductor": "GaAs", "semiconductor_face": "(110)", "contact": "TiSi2", "contact_structure": "C54", "contact_space_group": "Fddd", "spin": "none, so any magnetic order is left out", "terminating_element": null, "segregated_element": null, "method": "Periodic cells of alternating semiconductor and contact, each with two interfaces and its own orientation of the contact, which takes the strain. The learned potential PET-MAD chose each cell's endings and arrangement. Our DFT code then relaxed all but the semiconductor's middle in r²SCAN (PAW, 480 eV). A barrier joins r²SCAN's Fermi level to the bulk's HSE06 band edges through the electrostatic potential in that middle, with spin–orbit coupling in the valence edge. It and the interface energy are means of the cell's two interfaces. The interface energy is against the bulk semiconductor and the strained contact, whose strain energy is the learned potential's, at the chemical potentials given, and against the pure element for any added atoms. A relaxation has settled once its forces are under 0.12 eV/Å and the next step promises under 0.03 eV, or once they are under 0.35 eV/Å and two steps have gained under 0.03 eV.", "check_against_measurements": {"summary": "The calculated electron barriers were compared with 84 published values, for cleanly laid metals and a few silicides on 16 semiconductors, and their difference between two semiconductors under one contact was 0.42 eV off (root mean square), or 0.38 eV without two partly finished cases. Diamond, SiC, GaN and ZnO were then set aside, as their barriers had been 0.6 to 1.2 eV off in separate checks of changing the contact, and on the other eleven it was 0.30 eV off, against 0.58 eV for predicting none, with barriers that were 0.16 eV too low on average, and nearly 0.4 eV on ZnS, ZnTe and CdTe. The difference between two contacts on one III–V crystal was worse than predicting none, and so was that between two nitrides or other such compounds on Si or Ge. On Ge, counting a later comparison, six of the seven contacts that were calculated under 0.35 eV measure 0.49 to 0.60. The ordered alloys, InAs, GaSb, AlSb, AlP, BP, BAs, BeTe, CdSe, the polar faces of CdS, compound contacts on any of these but Si and Ge, hole barriers, interface energies and the effect of changing the face are unchecked.", "properties": {"electron barrier": {"bar": "missed, with an error in a change of 0.42 eV, against a bar of 0.40 and 1.50 for predicting no change, once two partly finished cases are counted", "least_change_taken_as_resolved": "0.45 eV"}}, "failed": {"a barrier's change between two contacts on one III–V crystal": "an error in a change of 0.22 eV, against a bar of 0.40 and 0.17 for predicting no change", "a barrier's change between two nitrides or other such compounds on Si or Ge": "an error in a change of 0.36 eV, against a bar of 0.40 and 0.26 for predicting no change"}}, "notes": ["arsenic's chemical potential is against its layers as r²SCAN relaxed them, which lie much further apart than in grey arsenic", "every interface is clean and at 0 K; the search lets the outer 3 to 4 Å of each crystal mix, which for a reactive metal can take up most or all of the contact, as that may be only 11 Å thick", "the search is short and can miss the lowest arrangement, and the barriers have no image lowering or band bending", "the k-mesh is shifted to leave out the zone's centre, so states at a band's very edge aren't sampled; a negative barrier means that the Fermi level lies in the band, and its size is rough", "VASP supplied the band edges' small steps from the k-mesh to the true extrema, and the spin–orbit shift"], "caution": "Some of these results are doubtful; see the notes after them.", "electron_barrier_eV": 0.57, "hole_barrier_eV": 0.65, "hse06_band_gap_eV": 1.23, "interface_energy_J_per_m2": 1.23, "values_are": "means over the cells", "cells_without_a_result": 0, "barrier_standard_error_eV": 0.07, "barrier_standard_error_is": "from the 0.14 eV by which such a contact's cells usually scatter", "chemical_potentials_against_the_elements_eV": {"Ga": -0.45, "As": -0.45, "Ti": -0.79, "Si": -0.4}, "cells": [{"contact_face": "(111)", "contact_strains_percent": [4.4, -3.3], "area_angstrom2": 90.9, "formula": "As52Ga52Si56Ti34", "electron_barrier_eV": 0.51, "hole_barrier_eV": 0.72, "interface_energy_J_per_m2": 1.23, "rough_electron_barriers_at_the_semiconductors_upper_and_lower_faces_from_the_field_in_its_middle_eV": [0.57, 0.44], "k_mesh": [4, 4, 1], "largest_force_eV_per_angstrom": 0.087, "relaxation_settled": true, "thickest_mixed_layer_angstrom": 0.7, "contact_atoms": 90, "contact_atoms_over_3.6_angstrom_from_the_semiconductors": 56, "structure_from_the_learned_potential": {"lattice_angstrom": [[8.019, 5.671, 0.0], [-8.019, 5.671, 0.0], [-2.928, 2.862, 40.082]], "species": ["Si", "Si", "Si", "Si", "Si", "Si", "Si", "Si", "Si", "Si", "Si", "Si", "Ti", "Ti", "Ti", "Ti", "Ti", "Ti", "Ti", "Ti", "Si", "Si", "Si", "Si", "As", "Ga", "Ga", "As", "As", "Ti", "Ga", "As", "Ga", "As", "As", "Ga", "As", "Ga", "As", "Ga", "Ga", "Ga", "Ga", "Ga", "Ga", "As", "As", "As", "As", "Ga", "As", "Ga", "As", "Ga", "As", "Ga", "As", "Ga", "As", "Ga", "As", "Ga", "As", "Ga", "As", "Ga", "As", "Ga", "As", "Ga", "As", "Ga", "As", "Ga", "As", "Ga", "As", "Ga", "As", "Ga", "As", "Ga", "As", "Ga", "As", "Ga", "As", "Ga", "As", "Ga", "As", "Ga", "As", "Ga", "As", "Ga", "As", "Ga", "As", "Ga", "As", "Ga", "As", "Ga", "As", "As", "As", "As", "As", "Ga", "Ga", "Ga", "Ga", "Ga", "Ga", "Ga", "As", "Ga", "As", "As", "As", "As", "As", "Ti", "Ga", "As", "Ga", "As", "Ga", "Ga", "Si", "Si", "Si", "Ti", "Si", "Ti", "Ti", "Ti", "Ti", "Ti", "Ti", "Ti", "Si", "Si", "Si", "Si", "Si", "Si", "Si", "Si", "Si", "Si", "Si", "Si", "Si", "Si", "Si", "Si", "Ti", "Ti", "Ti", "Ti", "Ti", "Ti", "Ti", "Ti", "Si", "Si", "Si", "Si", "Si", "Si", "Si", "Si", "Si", "Si", "Si", "Si", "Si", "Si", "Si", "Si", "Ti", "Ti", "Ti", "Ti", "Ti", "Ti", "Ti", "Ti", "Si", "Si", "Si", "Si"], "cartesian_positions_angstrom": [[2.983, 6.104, -16.491], [-3.056, 4.708, -16.488], [-1.047, 8.918, -16.482], [0.935, 1.847, -16.47], [5.332, 5.109, -16.316], [-0.718, 3.702, -16.291], [1.298, 7.956, -16.279], [-4.75, 6.544, -16.274], [-1.529, 6.527, -15.391], [0.493, 10.753, -15.385], [4.52, 7.969, -15.354], [2.511, 3.639, -15.235], [0.889, 5.601, -15.032], [-1.137, 1.416, -14.976], [-5.107, 4.252, -14.947], [-3.087, 8.528, -14.87], [4.182, 5.575, -14.143], [-1.903, 4.208, -14.09], [-6.066, 6.829, -14.04], [0.097, 8.319, -14.02], [2.542, 7.445, -14.023], [-3.58, 6.149, -13.942], [-1.402, 10.393, -13.902], [0.517, 3.198, -13.809], [-0.458, 5.973, -12.819], [5.595, 7.589, -12.575], [-2.213, 7.937, -12.331], [0.518, 10.651, -12.339], [-3.801, 4.27, -12.209], [1.962, 5.893, -12.102], [2.047, 8.74, -11.952], [3.942, 4.205, -11.967], [1.654, 3.226, -11.616], [6.058, 7.134, -10.12], [-1.921, 7.046, -10.036], [0.113, 5.529, -10.15], [-6.005, 7.116, -9.996], [-3.945, 5.705, -10.101], [2.112, 7.175, -9.946], [0.001, 11.376, -10.025], [4.164, 5.642, -9.958], [-2.004, 2.833, -8.054], [-2.024, 8.479, -8.034], [2.006, 2.833, -7.986], [1.997, 8.592, -7.927], [-4.002, 4.281, -8.072], [0.007, 4.249, -8.04], [-0.034, 9.926, -8.052], [4.006, 4.238, -7.986], [-4.01, 5.671, -6.015], [2.005, 7.088, -6.015], [0.0, 0.0, -6.015], [-2.005, 7.088, -6.015], [0.0, 5.671, -6.015], [-2.005, 1.418, -6.015], [4.01, 5.671, -6.015], [2.005, 1.418, -6.015], [-2.005, 8.506, -4.01], [-4.01, 4.253, -4.01], [2.005, 2.835, -4.01], [0.0, 9.924, -4.01], [2.005, 8.506, -4.01], [0.0, 4.253, -4.01], [-2.005, 2.835, -4.01], [4.01, 4.253, -4.01], [-8.019, 5.671, -2.005], [-2.005, 7.088, -2.005], [4.01, 5.671, -2.005], [2.005, 1.418, -2.005], [-4.01, 5.671, -2.005], [2.005, 7.088, -2.005], [0.0, 5.671, -2.005], [6.015, 7.088, -2.005], [2.005, 2.835, 0.0], [0.0, 9.924, 0.0], [-2.005, 2.835, 0.0], [4.01, 4.253, 0.0], [-2.005, 8.506, 0.0], [-4.01, 4.253, 0.0], [2.005, 8.506, 0.0], [0.0, 4.253, 0.0], [4.01, 5.671, 2.005], [-6.015, 7.088, 2.005], [0.0, 5.671, 2.005], [-2.005, 1.418, 2.005], [0.0, 0.0, 2.005], [-2.005, 7.088, 2.005], [-4.01, 5.671, 2.005], [2.005, 7.088, 2.005], [-2.005, 2.835, 4.01], [4.01, 4.253, 4.01], [2.005, 8.506, 4.01], [0.0, 4.253, 4.01], [2.005, 2.835, 4.01], [0.0, 9.924, 4.01], [-2.005, 8.506, 4.01], [-4.01, 4.253, 4.01], [0.0, 5.671, 6.015], [-2.005, 1.418, 6.015], [-4.01, 5.671, 6.015], [2.005, 7.088, 6.015], [4.01, 5.671, 6.015], [-6.015, 7.088, 6.015], [0.0, 0.0, 6.015], [-2.005, 7.088, 6.015], [3.994, 4.167, 7.935], [-4.017, 4.244, 7.968], [0.007, 9.905, 8.029], [0.001, 4.284, 8.111], [2.027, 8.503, 8.004], [-2.001, 2.868, 8.032], [1.949, 2.806, 8.033], [-1.981, 8.467, 8.056], [4.016, 5.609, 9.827], [-3.94, 5.674, 9.92], [-0.01, 11.382, 9.975], [-6.012, 7.094, 10.05], [-0.015, 5.715, 10.154], [2.019, 7.142, 10.032], [5.955, 7.111, 10.098], [-2.003, 7.119, 10.118], [-4.018, 4.134, 11.839], [4.106, 4.115, 11.886], [4.051, 7.111, 12.124], [1.856, 2.854, 12.082], [-0.087, 10.278, 12.195], [1.797, 8.647, 12.148], [0.407, 5.048, 12.507], [-2.682, 7.452, 12.552], [-1.26, 1.247, 12.637], [-2.606, 3.625, 13.756], [-6.578, 6.569, 13.811], [-0.547, 7.968, 13.869], [-2.067, 10.005, 13.881], [3.474, 5.2, 13.902], [-4.149, 5.68, 13.993], [1.748, 6.95, 14.054], [-0.025, 2.965, 14.076], [-0.948, 5.51, 14.816], [1.032, 9.848, 14.821], [3.108, 2.727, 14.869], [5.102, 6.982, 14.895], [3.411, 8.924, 15.152], [-2.562, 7.495, 15.26], [7.507, 6.171, 15.266], [1.504, 4.686, 15.346], [4.68, 4.674, 16.172], [-5.363, 6.106, 16.196], [0.641, 7.519, 16.225], [-1.351, 3.265, 16.225], [-1.003, 9.373, 16.365], [-3.027, 5.105, 16.387], [2.986, 6.54, 16.399], [1.027, 2.286, 16.428], [2.149, 9.355, 17.329], [6.151, 6.51, 17.346], [0.135, 5.091, 17.391], [-3.867, 7.928, 17.352], [-3.466, 2.809, 17.663], [-7.455, 5.652, 17.679], [2.582, 4.234, 17.696], [-1.446, 7.071, 17.692], [-2.236, 9.836, 18.603], [1.771, 7.013, 18.63], [-4.244, 5.589, 18.615], [-0.24, 2.752, 18.632], [0.18, 8.99, 18.942], [4.188, 6.145, 18.946], [-1.835, 4.73, 18.952], [2.183, 1.898, 18.954], [3.345, 8.948, 19.885], [7.356, 6.113, 19.89], [1.334, 4.697, 19.898], [-2.667, 7.531, 19.899], [-6.322, 5.137, 20.099], [-2.32, 2.296, 20.096], [-0.312, 6.554, 20.116], [3.704, 3.717, 20.101], [-3.154, 5.096, 21.055], [0.858, 2.261, 21.045], [2.859, 6.5, 21.054], [-1.142, 9.35, 21.043], [-0.74, 4.238, 21.386], [-4.741, 7.075, 21.376], [5.281, 5.653, 21.376], [1.274, 8.485, 21.374], [0.476, 11.271, 22.311], [4.486, 8.415, 22.305], [-1.517, 7.011, 22.343], [2.464, 4.176, 22.311], [-5.115, 4.735, 22.626], [-1.111, 1.891, 22.618], [0.883, 6.134, 22.689], [-3.116, 8.991, 22.62]]}, "structure_relaxed_in_r2scan": {"lattice_angstrom": [[8.019, 5.671, 0.0], [-8.019, 5.671, 0.0], [-2.883, 2.787, 40.068]], "species": ["Si", "Si", "Si", "Si", "Si", "Si", "Si", "Si", "Si", "Si", "Si", "Si", "Ti", "Ti", "Ti", "Ti", "Ti", "Ti", "Ti", "Ti", "Si", "Si", "Si", "Si", "As", "Ga", "Ga", "As", "As", "Ti", "Ga", "As", "Ga", "As", "As", "Ga", "As", "Ga", "As", "Ga", "Ga", "Ga", "Ga", "Ga", "Ga", "As", "As", "As", "As", "Ga", "As", "Ga", "As", "Ga", "As", "Ga", "As", "Ga", "As", "Ga", "As", "Ga", "As", "Ga", "As", "Ga", "As", "Ga", "As", "Ga", "As", "Ga", "As", "Ga", "As", "Ga", "As", "Ga", "As", "Ga", "As", "Ga", "As", "Ga", "As", "Ga", "As", "Ga", "As", "Ga", "As", "Ga", "As", "Ga", "As", "Ga", "As", "Ga", "As", "Ga", "As", "Ga", "As", "Ga", "As", "As", "As", "As", "As", "Ga", "Ga", "Ga", "Ga", "Ga", "Ga", "Ga", "As", "Ga", "As", "As", "As", "As", "As", "Ti", "Ga", "As", "Ga", "As", "Ga", "Ga", "Si", "Si", "Si", "Ti", "Si", "Ti", "Ti", "Ti", "Ti", "Ti", "Ti", "Ti", "Si", "Si", "Si", "Si", "Si", "Si", "Si", "Si", "Si", "Si", "Si", "Si", "Si", "Si", "Si", "Si", "Ti", "Ti", "Ti", "Ti", "Ti", "Ti", "Ti", "Ti", "Si", "Si", "Si", "Si", "Si", "Si", "Si", "Si", "Si", "Si", "Si", "Si", "Si", "Si", "Si", "Si", "Ti", "Ti", "Ti", "Ti", "Ti", "Ti", "Ti", "Ti", "Si", "Si", "Si", "Si"], "cartesian_positions_angstrom": [[2.966, 6.119, -16.481], [-3.083, 4.718, -16.488], [-1.064, 8.944, -16.463], [0.92, 1.865, -16.478], [5.334, 5.152, -16.293], [-0.718, 3.735, -16.287], [1.276, 7.981, -16.281], [-4.772, 6.571, -16.255], [-1.537, 6.534, -15.358], [0.48, 10.765, -15.35], [4.522, 7.981, -15.338], [2.539, 3.664, -15.18], [0.878, 5.595, -15.023], [-1.132, 1.438, -14.969], [-5.122, 4.244, -14.969], [-3.075, 8.534, -14.821], [4.195, 5.618, -14.122], [-1.932, 4.208, -14.105], [-6.087, 6.798, -13.998], [0.088, 8.341, -14.019], [2.514, 7.445, -14.058], [-3.61, 6.142, -13.89], [-1.399, 10.423, -13.862], [0.56, 3.243, -13.785], [-0.476, 5.975, -12.839], [5.61, 7.628, -12.577], [-2.18, 7.904, -12.316], [0.482, 10.624, -12.286], [-3.835, 4.282, -12.198], [1.929, 5.819, -12.176], [2.021, 8.706, -11.977], [3.994, 4.178, -11.992], [1.692, 3.205, -11.593], [6.05, 7.149, -10.121], [-1.906, 7.034, -10.02], [0.131, 5.489, -10.168], [-5.998, 7.103, -9.97], [-3.939, 5.698, -10.08], [2.104, 7.14, -9.972], [-0.009, 11.374, -10.007], [4.152, 5.645, -9.989], [-2.007, 2.836, -8.051], [-2.019, 8.485, -8.032], [2.011, 2.84, -7.985], [2.002, 8.575, -7.951], [-4.004, 4.274, -8.051], [0.008, 4.249, -8.028], [-0.028, 9.923, -8.033], [4.014, 4.247, -7.995], [-4.01, 5.671, -6.015], [2.005, 7.088, -6.015], [0.0, 0.0, -6.015], [-2.005, 7.088, -6.015], [0.0, 5.671, -6.015], [-2.005, 1.418, -6.015], [4.01, 5.671, -6.015], [2.005, 1.418, -6.015], [-2.005, 8.506, -4.01], [-4.01, 4.253, -4.01], [2.005, 2.835, -4.01], [0.0, 9.924, -4.01], [2.005, 8.506, -4.01], [0.0, 4.253, -4.01], [-2.005, 2.835, -4.01], [4.01, 4.253, -4.01], [-8.019, 5.671, -2.005], [-2.005, 7.088, -2.005], [4.01, 5.671, -2.005], [2.005, 1.418, -2.005], [-4.01, 5.671, -2.005], [2.005, 7.088, -2.005], [0.0, 5.671, -2.005], [6.015, 7.088, -2.005], [2.005, 2.835, 0.0], [0.0, 9.924, 0.0], [-2.005, 2.835, 0.0], [4.01, 4.253, 0.0], [-2.005, 8.506, 0.0], [-4.01, 4.253, 0.0], [2.005, 8.506, 0.0], [0.0, 4.253, 0.0], [4.01, 5.671, 2.005], [-6.015, 7.088, 2.005], [0.0, 5.671, 2.005], [-2.005, 1.418, 2.005], [0.0, 0.0, 2.005], [-2.005, 7.088, 2.005], [-4.01, 5.671, 2.005], [2.005, 7.088, 2.005], [-2.005, 2.835, 4.01], [4.01, 4.253, 4.01], [2.005, 8.506, 4.01], [0.0, 4.253, 4.01], [2.005, 2.835, 4.01], [0.0, 9.924, 4.01], [-2.005, 8.506, 4.01], [-4.01, 4.253, 4.01], [0.0, 5.671, 6.015], [-2.005, 1.418, 6.015], [-4.01, 5.671, 6.015], [2.005, 7.088, 6.015], [4.01, 5.671, 6.015], [-6.015, 7.088, 6.015], [0.0, 0.0, 6.015], [-2.005, 7.088, 6.015], [3.998, 4.182, 7.934], [-4.015, 4.24, 7.961], [0.008, 9.911, 8.014], [0.006, 4.289, 8.093], [2.021, 8.504, 8.009], [-1.991, 2.864, 8.048], [1.962, 2.816, 8.035], [-1.984, 8.477, 8.054], [4.003, 5.653, 9.817], [-3.946, 5.692, 9.901], [-0.019, 11.387, 9.964], [-6.015, 7.112, 10.055], [-0.035, 5.716, 10.142], [1.998, 7.152, 10.037], [5.969, 7.124, 10.11], [-2.012, 7.14, 10.103], [-4.029, 4.176, 11.829], [4.122, 4.146, 11.868], [4.007, 7.094, 12.191], [1.9, 2.895, 12.098], [-0.096, 10.271, 12.186], [1.84, 8.669, 12.166], [0.38, 5.02, 12.474], [-2.709, 7.452, 12.564], [-1.291, 1.217, 12.652], [-2.63, 3.645, 13.731], [-6.597, 6.589, 13.78], [-0.588, 7.99, 13.876], [-2.08, 10.03, 13.869], [3.482, 5.2, 13.912], [-4.157, 5.705, 13.997], [1.71, 6.919, 14.036], [-0.053, 2.986, 14.065], [-0.982, 5.564, 14.824], [1.001, 9.86, 14.809], [3.068, 2.745, 14.858], [5.105, 7.02, 14.905], [3.379, 8.935, 15.088], [-2.595, 7.529, 15.253], [7.494, 6.184, 15.253], [1.487, 4.696, 15.356], [4.672, 4.667, 16.165], [-5.376, 6.093, 16.191], [0.614, 7.512, 16.219], [-1.358, 3.293, 16.223], [-1.007, 9.385, 16.373], [-3.026, 5.127, 16.402], [2.997, 6.546, 16.39], [1.03, 2.296, 16.426], [2.161, 9.351, 17.323], [6.164, 6.508, 17.354], [0.15, 5.103, 17.41], [-3.85, 7.924, 17.363], [-3.462, 2.805, 17.648], [-7.451, 5.656, 17.665], [2.584, 4.226, 17.682], [-1.447, 7.072, 17.689], [-2.239, 9.836, 18.602], [1.77, 7.011, 18.621], [-4.252, 5.586, 18.613], [-0.242, 2.744, 18.623], [0.164, 8.976, 18.922], [4.178, 6.137, 18.943], [-1.844, 4.716, 18.95], [2.172, 1.884, 18.942], [3.344, 8.922, 19.866], [7.358, 6.092, 19.883], [1.335, 4.677, 19.888], [-2.669, 7.511, 19.888], [-6.311, 5.121, 20.106], [-2.303, 2.279, 20.101], [-0.303, 6.545, 20.124], [3.718, 3.707, 20.112], [-3.124, 5.08, 21.052], [0.88, 2.239, 21.046], [2.885, 6.478, 21.066], [-1.117, 9.331, 21.041], [-0.718, 4.21, 21.385], [-4.724, 7.047, 21.373], [5.291, 5.622, 21.368], [1.292, 8.455, 21.374], [0.483, 11.24, 22.318], [4.492, 8.386, 22.309], [-1.501, 6.985, 22.355], [2.464, 4.138, 22.326], [-5.115, 4.701, 22.608], [-1.121, 1.854, 22.601], [0.885, 6.103, 22.676], [-3.116, 8.96, 22.618]]}}, {"contact_face": "(111)", "contact_strains_percent": [5.6, -4.4], "area_angstrom2": 45.5, "formula": "As26Ga24Si26Ti16", "electron_barrier_eV": 0.62, "hole_barrier_eV": 0.61, "interface_energy_J_per_m2": 1.07, "rough_electron_barriers_at_the_semiconductors_upper_and_lower_faces_from_the_field_in_its_middle_eV": [0.73, 0.5], "k_mesh": [6, 4, 1], "largest_force_eV_per_angstrom": 0.083, "relaxation_settled": true, "thickest_mixed_layer_angstrom": 0.0, "contact_atoms": 42, "contact_atoms_over_3.6_angstrom_from_the_semiconductors": 26, "structure_from_the_learned_potential": {"lattice_angstrom": [[0.0, 5.671, 0.0], [-8.019, 0.0, 0.0], [0.627, 0.491, 38.063]], "species": ["Si", "Si", "Si", "Si", "Si", "Si", "Ti", "Ti", "Ti", "Ti", "Ga", "Ga", "As", "As", "As", "As", "Ga", "Ga", "Ga", "Ga", "As", "As", "Ga", "As", "Ga", "As", "Ga", "As", "Ga", "As", "Ga", "As", "Ga", "As", "Ga", "As", "Ga", "As", "Ga", "As", "Ga", "As", "Ga", "As", "Ga", "As", "Ga", "As", "Ga", "As", "As", "As", "Ga", "Ga", "Ga", "Ga", "As", "As", "As", "As", "Si", "Ti", "Ti", "Si", "Ti", "Ti", "Si", "Si", "Si", "Si", "Si", "Si", "Si", "Si", "Ti", "Ti", "Ti", "Ti", "Si", "Si", "Si", "Si", "Si", "Si", "Si", "Si", "Ti", "Ti", "Ti", "Ti", "Si", "Si"], "cartesian_positions_angstrom": [[-0.617, 3.563, -15.54], [-4.686, 0.693, -15.536], [-2.356, 1.806, -15.282], [-6.341, 4.559, -15.182], [-2.898, 4.427, -14.536], [-7.093, 1.778, -14.359], [-4.656, 2.696, -14.08], [-0.726, 5.599, -14.079], [-5.702, 5.587, -13.015], [-1.597, 2.804, -12.994], [-3.132, 0.745, -12.959], [-6.202, 2.689, -11.991], [-7.895, 4.434, -11.954], [-3.814, 4.084, -11.927], [-1.95, 1.551, -10.298], [-6.032, 1.361, -9.95], [-3.916, 5.728, -9.957], [-0.084, 5.702, -9.899], [-2.011, 2.772, -8.094], [-6.001, 2.874, -7.991], [-3.975, 4.253, -8.015], [-0.027, 4.22, -7.986], [-4.01, 0.0, -6.015], [-6.015, 1.418, -6.015], [0.0, 0.0, -6.015], [-2.005, 1.418, -6.015], [-2.005, 2.835, -4.01], [-4.01, 4.253, -4.01], [-6.015, 2.835, -4.01], [0.0, 4.253, -4.01], [0.0, 0.0, -2.005], [-2.005, 1.418, -2.005], [-4.01, 0.0, -2.005], [-6.015, 1.418, -2.005], [-6.015, 2.835, 0.0], [0.0, 4.253, 0.0], [-2.005, 2.835, 0.0], [-4.01, 4.253, 0.0], [-4.01, 0.0, 2.005], [-6.015, 1.418, 2.005], [0.0, 0.0, 2.005], [-2.005, 1.418, 2.005], [-2.005, 2.835, 4.01], [-4.01, 4.253, 4.01], [-6.015, 2.835, 4.01], [0.0, 4.253, 4.01], [0.0, 0.0, 6.015], [-2.005, 1.418, 6.015], [-4.01, 0.0, 6.015], [-6.015, 1.418, 6.015], [-3.989, 4.165, 7.917], [-0.029, 4.298, 8.033], [-6.062, 2.856, 8.047], [-1.973, 2.768, 8.097], [-3.951, 5.72, 9.721], [-0.049, 5.752, 10.035], [-5.942, 1.42, 10.146], [-2.081, 1.51, 10.267], [-7.986, 3.579, 11.438], [-4.383, 4.375, 11.697], [-5.094, 2.031, 12.55], [-2.563, 2.876, 12.758], [-6.52, 5.582, 12.831], [-1.088, 4.919, 12.925], [-3.435, 5.774, 13.736], [-7.336, 2.922, 13.849], [-1.082, 1.198, 14.138], [-5.05, 3.875, 14.255], [-5.759, 0.984, 15.019], [-1.757, 3.816, 15.056], [-3.448, 2.047, 15.325], [-7.449, 4.892, 15.35], [-4.172, 4.908, 16.279], [-0.161, 2.08, 16.278], [-5.808, 2.974, 16.624], [-1.802, 5.834, 16.58], [-2.5, 3.019, 17.495], [-6.514, 5.869, 17.509], [-4.142, 1.122, 17.866], [-0.127, 3.957, 17.878], [-4.889, 3.966, 18.768], [-0.873, 1.12, 18.755], [-2.56, 4.987, 19.057], [-6.571, 2.155, 19.09], [-3.306, 2.139, 19.964], [-7.322, 5.001, 19.982], [-4.948, 5.919, 20.349], [-0.936, 3.09, 20.331], [-1.627, 5.972, 21.198], [-5.647, 3.122, 21.251], [-3.296, 4.052, 21.509], [-7.278, 1.206, 21.578]]}, "structure_relaxed_in_r2scan": {"lattice_angstrom": [[0.0, 5.671, 0.0], [-8.019, 0.0, 0.0], [0.617, 0.467, 38.107]], "species": ["Si", "Si", "Si", "Si", "Si", "Si", "Ti", "Ti", "Ti", "Ti", "Ga", "Ga", "As", "As", "As", "As", "Ga", "Ga", "Ga", "Ga", "As", "As", "Ga", "As", "Ga", "As", "Ga", "As", "Ga", "As", "Ga", "As", "Ga", "As", "Ga", "As", "Ga", "As", "Ga", "As", "Ga", "As", "Ga", "As", "Ga", "As", "Ga", "As", "Ga", "As", "As", "As", "Ga", "Ga", "Ga", "Ga", "As", "As", "As", "As", "Si", "Ti", "Ti", "Si", "Ti", "Ti", "Si", "Si", "Si", "Si", "Si", "Si", "Si", "Si", "Ti", "Ti", "Ti", "Ti", "Si", "Si", "Si", "Si", "Si", "Si", "Si", "Si", "Ti", "Ti", "Ti", "Ti", "Si", "Si"], "cartesian_positions_angstrom": [[-0.627, 3.576, -15.553], [-4.675, 0.724, -15.561], [-2.322, 1.789, -15.285], [-6.317, 4.566, -15.182], [-2.887, 4.447, -14.584], [-7.048, 1.74, -14.389], [-4.646, 2.7, -14.082], [-0.734, 5.593, -14.086], [-5.71, 5.586, -12.982], [-1.64, 2.806, -12.982], [-3.113, 0.73, -12.915], [-6.179, 2.699, -12.0], [-7.901, 4.423, -11.954], [-3.824, 4.084, -11.936], [-1.966, 1.563, -10.284], [-6.047, 1.368, -9.962], [-3.927, 5.73, -9.962], [-0.097, 5.696, -9.907], [-2.012, 2.764, -8.096], [-6.008, 2.874, -8.0], [-3.98, 4.25, -8.012], [-0.033, 4.224, -7.981], [-4.01, 0.0, -6.015], [-6.015, 1.418, -6.015], [0.0, 0.0, -6.015], [-2.005, 1.418, -6.015], [-2.005, 2.835, -4.01], [-4.01, 4.253, -4.01], [-6.015, 2.835, -4.01], [0.0, 4.253, -4.01], [0.0, 0.0, -2.005], [-2.005, 1.418, -2.005], [-4.01, 0.0, -2.005], [-6.015, 1.418, -2.005], [-6.015, 2.835, 0.0], [0.0, 4.253, 0.0], [-2.005, 2.835, 0.0], [-4.01, 4.253, 0.0], [-4.01, 0.0, 2.005], [-6.015, 1.418, 2.005], [0.0, 0.0, 2.005], [-2.005, 1.418, 2.005], [-2.005, 2.835, 4.01], [-4.01, 4.253, 4.01], [-6.015, 2.835, 4.01], [0.0, 4.253, 4.01], [0.0, 0.0, 6.015], [-2.005, 1.418, 6.015], [-4.01, 0.0, 6.015], [-6.015, 1.418, 6.015], [-3.99, 4.162, 7.911], [-0.035, 4.297, 8.016], [-6.068, 2.856, 8.045], [-1.974, 2.77, 8.097], [-3.958, 5.726, 9.721], [-0.062, 5.75, 10.02], [-5.954, 1.426, 10.104], [-2.084, 1.522, 10.246], [-7.952, 3.57, 11.423], [-4.465, 4.42, 11.725], [-5.076, 2.048, 12.555], [-2.574, 2.926, 12.755], [-6.53, 5.622, 12.882], [-1.058, 4.908, 12.927], [-3.394, 5.764, 13.756], [-7.311, 2.95, 13.851], [-1.055, 1.206, 14.123], [-5.018, 3.863, 14.266], [-5.782, 1.021, 15.036], [-1.743, 3.841, 15.072], [-3.437, 2.036, 15.335], [-7.419, 4.879, 15.385], [-4.137, 4.885, 16.322], [-0.133, 2.051, 16.305], [-5.798, 2.994, 16.625], [-1.786, 5.844, 16.572], [-2.515, 3.005, 17.525], [-6.502, 5.846, 17.546], [-4.161, 1.14, 17.868], [-0.151, 3.97, 17.872], [-4.901, 3.968, 18.794], [-0.884, 1.13, 18.762], [-2.523, 4.955, 19.084], [-6.556, 2.141, 19.107], [-3.285, 2.102, 19.999], [-7.305, 4.961, 20.02], [-4.951, 5.917, 20.372], [-0.936, 3.083, 20.354], [-1.64, 5.933, 21.236], [-5.672, 3.088, 21.302], [-3.332, 4.043, 21.529], [-7.315, 1.207, 21.584]]}}, {"contact_face": "(100)", "contact_strains_percent": [2.1, -4.7], "area_angstrom2": 68.2, "formula": "As38Ga34Si46Ti26", "electron_barrier_eV": 0.66, "hole_barrier_eV": 0.56, "interface_energy_J_per_m2": 1.41, "rough_electron_barriers_at_the_semiconductors_upper_and_lower_faces_from_the_field_in_its_middle_eV": [0.6, 0.72], "k_mesh": [6, 2, 1], "largest_force_eV_per_angstrom": 0.081, "relaxation_settled": true, "thickest_mixed_layer_angstrom": 0.4, "contact_atoms": 72, "contact_atoms_over_3.6_angstrom_from_the_semiconductors": 51, "structure_from_the_learned_potential": {"lattice_angstrom": [[0.0, 5.671, 0.0], [-12.029, 0.0, 0.0], [0.151, 0.169, 39.05]], "species": ["Ti", "Si", "Si", "Ti", "Si", "Si", "Si", "Si", "Si", "Ti", "Si", "Ti", "Si", "Si", "Ti", "Ti", "Ti", "Si", "As", "As", "As", "As", "As", "As", "Ga", "Ga", "Ga", "Ga", "Ga", "Ga", "As", "As", "As", "Ga", "As", "Ga", "As", "Ga", "As", "Ga", "As", "Ga", "As", "Ga", "As", "Ga", "As", "Ga", "As", "Ga", "As", "Ga", "As", "Ga", "As", "Ga", "As", "Ga", "As", "Ga", "As", "Ga", "As", "Ga", "As", "Ga", "As", "Ga", "As", "Ga", "As", "Ga", "As", "Ga", "As", "As", "As", "Ga", "As", "Ga", "Ga", "Ga", "Ga", "As", "As", "As", "Ga", "Ti", "As", "As", "Ga", "Ti", "Ti", "Si", "Si", "Si", "Si", "Si", "Si", "Ti", "Ti", "Si", "Si", "Si", "Ti", "Si", "Ti", "Si", "Ti", "Ti", "Si", "Si", "Si", "Si", "Si", "Si", "Si", "Si", "Ti", "Ti", "Ti", "Ti", "Si", "Si", "Si", "Si", "Si", "Si", "Si", "Si", "Ti", "Ti", "Ti", "Ti", "Si", "Si", "Si", "Si", "Si", "Si", "Si", "Si", "Ti", "Ti"], "cartesian_positions_angstrom": [[-3.072, 4.831, -15.492], [-7.071, 0.943, -15.446], [-1.084, 1.02, -15.371], [-9.101, 4.805, -15.358], [-5.06, 2.999, -15.322], [-11.078, 2.908, -15.272], [-7.829, 2.933, -14.355], [-1.989, 2.947, -14.247], [-4.261, 0.978, -14.202], [-0.138, 4.755, -14.14], [-10.335, 0.829, -13.983], [-6.102, 4.829, -13.998], [-8.109, 0.533, -13.124], [-2.394, 5.469, -13.129], [-5.999, 2.234, -12.749], [-0.456, 1.681, -12.733], [-9.717, 2.88, -12.601], [-3.095, 2.102, -12.255], [-4.189, 4.294, -11.995], [-11.796, 4.035, -11.772], [-7.69, 4.174, -11.757], [-9.931, 1.501, -10.23], [-5.994, 1.501, -10.134], [-2.044, 1.373, -10.138], [-11.879, 5.662, -9.969], [-4.135, 5.609, -9.898], [-7.934, 5.716, -9.863], [-10.017, 2.784, -8.089], [-1.998, 2.834, -8.069], [-6.026, 2.803, -8.05], [-12.016, 4.247, -8.001], [-8.026, 4.22, -7.962], [-4.015, 4.201, -7.954], [0.0, 0.0, -6.015], [-2.005, 1.418, -6.015], [-8.019, 0.0, -6.015], [-10.024, 1.418, -6.015], [-4.01, 0.0, -6.015], [-6.015, 1.418, -6.015], [-10.024, 2.835, -4.01], [0.0, 4.253, -4.01], [-6.015, 2.835, -4.01], [-8.019, 4.253, -4.01], [-2.005, 2.835, -4.01], [-4.01, 4.253, -4.01], [-8.019, 0.0, -2.005], [-10.024, 1.418, -2.005], [-4.01, 0.0, -2.005], [-6.015, 1.418, -2.005], [0.0, 0.0, -2.005], [-2.005, 1.418, -2.005], [-6.015, 2.835, 0.0], [-8.019, 4.253, 0.0], [-2.005, 2.835, 0.0], [-4.01, 4.253, 0.0], [-10.024, 2.835, 0.0], [-12.029, 4.253, 0.0], [-4.01, 0.0, 2.005], [-6.015, 1.418, 2.005], [0.0, 0.0, 2.005], [-2.005, 1.418, 2.005], [-8.019, 0.0, 2.005], [-10.024, 1.418, 2.005], [-2.005, 2.835, 4.01], [-4.01, 4.253, 4.01], [-10.024, 2.835, 4.01], [-12.029, 4.253, 4.01], [-6.015, 2.835, 4.01], [-8.019, 4.253, 4.01], [0.0, 0.0, 6.015], [-2.005, 1.418, 6.015], [-8.019, 0.0, 6.015], [-10.024, 1.418, 6.015], [-4.01, 0.0, 6.015], [-6.015, 1.418, 6.015], [-3.966, 4.189, 7.93], [-8.065, 4.231, 7.953], [-6.036, 2.874, 7.968], [-0.005, 4.281, 8.161], [-10.062, 2.814, 8.049], [-1.946, 2.776, 8.084], [-3.997, 5.683, 9.803], [-8.064, 5.665, 9.89], [-6.036, 1.384, 9.889], [-9.991, 1.524, 10.168], [-2.063, 1.461, 10.256], [-0.064, 5.301, 10.488], [-12.013, 2.127, 11.615], [-4.174, 4.27, 11.741], [-8.141, 4.283, 11.855], [-6.158, 2.652, 11.981], [-9.023, 2.107, 12.737], [-2.94, 2.28, 12.829], [-0.912, 4.046, 12.896], [-11.001, 0.362, 13.047], [-4.886, 0.472, 13.119], [-10.95, 3.117, 13.947], [-1.029, 1.164, 13.976], [-7.063, 1.131, 14.025], [-8.974, 4.986, 14.087], [-2.942, 4.963, 14.102], [-4.841, 3.108, 14.295], [-7.913, 3.11, 15.249], [-1.932, 3.06, 15.288], [-11.956, 4.985, 15.302], [-9.922, 1.268, 15.293], [-5.916, 5.039, 15.382], [-3.87, 1.212, 15.386], [-5.96, 2.127, 16.466], [-11.953, 2.144, 16.44], [-3.865, 4.096, 16.504], [-9.926, 4.06, 16.449], [-1.919, 5.893, 16.498], [-7.998, 5.891, 16.477], [-4.96, 5.903, 17.742], [-10.962, 5.907, 17.702], [-6.903, 4.066, 17.72], [-0.875, 4.048, 17.723], [-2.907, 2.15, 17.733], [-8.936, 2.162, 17.715], [-8.947, 4.976, 18.878], [-2.911, 4.983, 18.872], [-6.918, 1.236, 18.879], [-0.879, 1.224, 18.869], [-4.953, 3.062, 18.871], [-10.958, 3.062, 18.881], [-7.957, 3.061, 20.129], [-1.921, 3.053, 20.11], [-9.921, 1.227, 20.117], [-3.896, 1.24, 20.111], [-5.939, 4.986, 20.12], [-11.928, 4.981, 20.118], [-11.939, 2.124, 21.29], [-5.916, 2.167, 21.279], [-9.911, 4.041, 21.296], [-3.881, 4.063, 21.239], [-7.985, 5.906, 21.28], [-1.947, 5.9, 21.256], [-10.969, 5.879, 22.54], [-4.947, 5.903, 22.482], [-0.862, 4.062, 22.499], [-6.897, 4.098, 22.504], [-8.958, 2.124, 22.576], [-2.937, 2.155, 22.528]]}, "structure_relaxed_in_r2scan": {"lattice_angstrom": [[0.0, 5.671, 0.0], [-12.029, 0.0, 0.0], [0.121, 0.16, 39.06]], "species": ["Ti", "Si", "Si", "Ti", "Si", "Si", "Si", "Si", "Si", "Ti", "Si", "Ti", "Si", "Si", "Ti", "Ti", "Ti", "Si", "As", "As", "As", "As", "As", "As", "Ga", "Ga", "Ga", "Ga", "Ga", "Ga", "As", "As", "As", "Ga", "As", "Ga", "As", "Ga", "As", "Ga", "As", "Ga", "As", "Ga", "As", "Ga", "As", "Ga", "As", "Ga", "As", "Ga", "As", "Ga", "As", "Ga", "As", "Ga", "As", "Ga", "As", "Ga", "As", "Ga", "As", "Ga", "As", "Ga", "As", "Ga", "As", "Ga", "As", "Ga", "As", "As", "As", "Ga", "As", "Ga", "Ga", "Ga", "Ga", "As", "As", "As", "Ga", "Ti", "As", "As", "Ga", "Ti", "Ti", "Si", "Si", "Si", "Si", "Si", "Si", "Ti", "Ti", "Si", "Si", "Si", "Ti", "Si", "Ti", "Si", "Ti", "Ti", "Si", "Si", "Si", "Si", "Si", "Si", "Si", "Si", "Ti", "Ti", "Ti", "Ti", "Si", "Si", "Si", "Si", "Si", "Si", "Si", "Si", "Ti", "Ti", "Ti", "Ti", "Si", "Si", "Si", "Si", "Si", "Si", "Si", "Si", "Ti", "Ti"], "cartesian_positions_angstrom": [[-3.045, 4.859, -15.442], [-7.033, 0.938, -15.455], [-1.047, 0.991, -15.381], [-9.067, 4.815, -15.346], [-5.056, 3.023, -15.324], [-11.024, 2.928, -15.293], [-7.792, 2.932, -14.384], [-1.956, 2.91, -14.281], [-4.247, 0.998, -14.178], [-0.104, 4.746, -14.13], [-10.344, 0.844, -14.016], [-6.095, 4.833, -13.95], [-8.139, 0.505, -13.153], [-2.352, 5.468, -13.101], [-6.026, 2.231, -12.737], [-0.432, 1.63, -12.677], [-9.721, 2.903, -12.673], [-3.089, 2.108, -12.28], [-4.187, 4.293, -11.986], [-11.782, 4.034, -11.759], [-7.693, 4.175, -11.744], [-9.936, 1.506, -10.251], [-5.994, 1.497, -10.126], [-2.062, 1.375, -10.149], [-11.876, 5.658, -9.971], [-4.137, 5.608, -9.889], [-7.95, 5.718, -9.859], [-10.029, 2.782, -8.103], [-2.004, 2.832, -8.072], [-6.032, 2.802, -8.053], [-12.024, 4.25, -7.991], [-8.035, 4.218, -7.957], [-4.021, 4.198, -7.946], [0.0, 0.0, -6.015], [-2.005, 1.418, -6.015], [-8.019, 0.0, -6.015], [-10.024, 1.418, -6.015], [-4.01, 0.0, -6.015], [-6.015, 1.418, -6.015], [-10.024, 2.835, -4.01], [0.0, 4.253, -4.01], [-6.015, 2.835, -4.01], [-8.019, 4.253, -4.01], [-2.005, 2.835, -4.01], [-4.01, 4.253, -4.01], [-8.019, 0.0, -2.005], [-10.024, 1.418, -2.005], [-4.01, 0.0, -2.005], [-6.015, 1.418, -2.005], [0.0, 0.0, -2.005], [-2.005, 1.418, -2.005], [-6.015, 2.835, 0.0], [-8.019, 4.253, 0.0], [-2.005, 2.835, 0.0], [-4.01, 4.253, 0.0], [-10.024, 2.835, 0.0], [-12.029, 4.253, 0.0], [-4.01, 0.0, 2.005], [-6.015, 1.418, 2.005], [0.0, 0.0, 2.005], [-2.005, 1.418, 2.005], [-8.019, 0.0, 2.005], [-10.024, 1.418, 2.005], [-2.005, 2.835, 4.01], [-4.01, 4.253, 4.01], [-10.024, 2.835, 4.01], [-12.029, 4.253, 4.01], [-6.015, 2.835, 4.01], [-8.019, 4.253, 4.01], [0.0, 0.0, 6.015], [-2.005, 1.418, 6.015], [-8.019, 0.0, 6.015], [-10.024, 1.418, 6.015], [-4.01, 0.0, 6.015], [-6.015, 1.418, 6.015], [-3.966, 4.187, 7.915], [-8.064, 4.234, 7.936], [-6.037, 2.88, 7.966], [-0.005, 4.301, 8.16], [-10.06, 2.827, 8.045], [-1.943, 2.779, 8.095], [-4.013, 5.691, 9.784], [-8.091, 5.665, 9.876], [-6.059, 1.363, 9.857], [-9.966, 1.584, 10.165], [-2.103, 1.489, 10.246], [-0.022, 5.308, 10.519], [-12.044, 2.078, 11.632], [-4.237, 4.267, 11.715], [-8.117, 4.329, 11.887], [-6.135, 2.58, 11.985], [-9.017, 2.091, 12.71], [-2.963, 2.275, 12.828], [-0.878, 4.001, 12.934], [-11.005, 0.336, 13.031], [-4.933, 0.433, 13.12], [-10.933, 3.046, 14.008], [-1.055, 1.137, 13.956], [-7.078, 1.15, 14.073], [-8.989, 4.948, 14.076], [-2.97, 4.941, 14.068], [-4.803, 3.079, 14.361], [-7.924, 3.12, 15.288], [-1.958, 3.048, 15.285], [-11.96, 4.966, 15.254], [-9.925, 1.228, 15.308], [-5.9, 5.032, 15.357], [-3.876, 1.159, 15.408], [-5.96, 2.109, 16.461], [-11.963, 2.123, 16.445], [-3.888, 4.08, 16.537], [-9.943, 4.055, 16.462], [-1.902, 5.88, 16.507], [-7.973, 5.877, 16.508], [-4.957, 5.901, 17.762], [-10.956, 5.906, 17.709], [-6.922, 4.037, 17.72], [-0.894, 4.023, 17.729], [-2.899, 2.132, 17.729], [-8.949, 2.145, 17.699], [-8.949, 4.963, 18.878], [-2.915, 4.969, 18.892], [-6.944, 1.205, 18.885], [-0.902, 1.191, 18.883], [-4.936, 3.064, 18.89], [-10.945, 3.065, 18.886], [-7.945, 3.065, 20.114], [-1.914, 3.048, 20.111], [-9.947, 1.202, 20.105], [-3.926, 1.21, 20.113], [-5.938, 4.976, 20.122], [-11.939, 4.96, 20.126], [-11.933, 2.121, 21.325], [-5.928, 2.15, 21.295], [-9.911, 4.026, 21.295], [-3.904, 4.031, 21.271], [-7.974, 5.912, 21.265], [-1.948, 5.903, 21.262], [-10.958, 5.859, 22.522], [-4.942, 5.896, 22.465], [-0.898, 4.051, 22.503], [-6.925, 4.078, 22.482], [-8.953, 2.109, 22.575], [-2.954, 2.13, 22.564]]}}, {"contact_face": "(111)", "contact_strains_percent": [5.8, -4.6], "area_angstrom2": 90.9, "formula": "As48Ga47Si50Ti32", "electron_barrier_eV": 0.5, "hole_barrier_eV": 0.72, "interface_energy_J_per_m2": 1.23, "rough_electron_barriers_at_the_semiconductors_upper_and_lower_faces_from_the_field_in_its_middle_eV": [0.43, 0.57], "k_mesh": [4, 4, 1], "largest_force_eV_per_angstrom": 0.066, "relaxation_settled": true, "thickest_mixed_layer_angstrom": 0.0, "contact_atoms": 82, "contact_atoms_over_3.6_angstrom_from_the_semiconductors": 46, "structure_from_the_learned_potential": {"lattice_angstrom": [[8.019, 5.671, 0.0], [-8.019, 5.671, 0.0], [-2.504, 2.923, 36.5]], "species": ["Si", "Si", "Si", "Si", "Si", "Si", "Si", "Si", "Si", "Si", "Si", "Si", "Ti", "Ti", "Ti", "Ti", "Si", "Ti", "Ti", "Ti", "Ti", "Ga", "As", "As", "Ga", "As", "As", "Ga", "As", "As", "Ga", "Ga", "Ga", "Ga", "Ga", "As", "Ga", "Ga", "As", "As", "As", "Ga", "As", "Ga", "As", "Ga", "As", "Ga", "As", "Ga", "As", "Ga", "As", "Ga", "As", "Ga", "As", "Ga", "As", "Ga", "As", "Ga", "As", "Ga", "As", "Ga", "As", "Ga", "As", "Ga", "As", "Ga", "As", "Ga", "As", "Ga", "As", "Ga", "As", "Ga", "As", "Ga", "As", "Ga", "As", "Ga", "As", "Ga", "As", "Ga", "As", "Ga", "As", "Ga", "As", "Ga", "As", "As", "As", "As", "Ga", "Ga", "Ga", "As", "Ga", "Ga", "Ga", "Ga", "As", "As", "As", "Ga", "As", "As", "As", "Ga", "Si", "Ti", "Ti", "Ti", "Ti", "Ti", "Ti", "Ti", "Ti", "Si", "Si", "Si", "Si", "Si", "Si", "Si", "Si", "Si", "Si", "Si", "Si", "Si", "Si", "Si", "Si", "Ti", "Ti", "Ti", "Ti", "Ti", "Ti", "Ti", "Ti", "Si", "Si", "Si", "Si", "Si", "Si", "Si", "Si", "Si", "Si", "Si", "Si", "Si", "Si", "Si", "Si", "Ti", "Ti", "Ti", "Ti", "Ti", "Ti", "Ti", "Ti", "Si", "Si", "Si", "Si"], "cartesian_positions_angstrom": [[3.086, 7.699, -14.686], [-0.985, 4.918, -14.674], [-7.011, 6.305, -14.678], [-2.983, 9.09, -14.647], [3.541, 5.297, -14.47], [1.493, 9.558, -14.488], [-2.625, 6.732, -14.344], [-0.56, 2.512, -14.426], [2.697, 2.53, -13.444], [6.748, 5.395, -13.514], [-3.278, 3.958, -13.465], [0.698, 6.827, -13.448], [0.95, 4.374, -13.126], [5.088, 7.191, -13.068], [-5.068, 5.682, -13.133], [-0.944, 8.632, -13.13], [2.769, 6.223, -12.272], [4.504, 4.379, -12.239], [2.427, 8.695, -12.274], [-1.655, 5.924, -12.202], [0.303, 1.624, -12.196], [-3.931, 7.403, -11.493], [0.62, 10.408, -11.893], [-1.327, 3.534, -11.809], [2.179, 3.57, -11.001], [-1.81, 8.161, -10.683], [5.816, 6.926, -10.269], [-4.448, 4.918, -10.527], [2.046, 7.299, -10.003], [-6.037, 7.036, -9.832], [0.259, 5.581, -10.336], [3.765, 5.506, -9.863], [-0.146, 11.365, -9.782], [-2.015, 2.784, -8.128], [-2.002, 8.52, -8.095], [-3.946, 4.304, -8.126], [2.103, 8.563, -7.942], [1.918, 2.883, -7.903], [-0.041, 4.299, -8.127], [0.021, 9.881, -7.925], [3.975, 4.175, -7.884], [-4.01, 5.671, -6.015], [2.005, 7.088, -6.015], [0.0, 0.0, -6.015], [-2.005, 7.088, -6.015], [0.0, 5.671, -6.015], [-2.005, 1.418, -6.015], [4.01, 5.671, -6.015], [2.005, 1.418, -6.015], [-2.005, 8.506, -4.01], [-4.01, 4.253, -4.01], [2.005, 2.835, -4.01], [0.0, 9.924, -4.01], [2.005, 8.506, -4.01], [0.0, 4.253, -4.01], [-2.005, 2.835, -4.01], [4.01, 4.253, -4.01], [-8.019, 5.671, -2.005], [-2.005, 7.088, -2.005], [4.01, 5.671, -2.005], [2.005, 1.418, -2.005], [-4.01, 5.671, -2.005], [2.005, 7.088, -2.005], [0.0, 5.671, -2.005], [6.015, 7.088, -2.005], [2.005, 2.835, 0.0], [0.0, 9.924, 0.0], [-2.005, 2.835, 0.0], [4.01, 4.253, 0.0], [-2.005, 8.506, 0.0], [-4.01, 4.253, 0.0], [2.005, 8.506, 0.0], [0.0, 4.253, 0.0], [4.01, 5.671, 2.005], [-6.015, 7.088, 2.005], [0.0, 5.671, 2.005], [-2.005, 1.418, 2.005], [0.0, 0.0, 2.005], [-2.005, 7.088, 2.005], [-4.01, 5.671, 2.005], [2.005, 7.088, 2.005], [-2.005, 2.835, 4.01], [4.01, 4.253, 4.01], [2.005, 8.506, 4.01], [0.0, 4.253, 4.01], [2.005, 2.835, 4.01], [0.0, 9.924, 4.01], [-2.005, 8.506, 4.01], [-4.01, 4.253, 4.01], [0.0, 5.671, 6.015], [-2.005, 1.418, 6.015], [-4.01, 5.671, 6.015], [2.005, 7.088, 6.015], [4.01, 5.671, 6.015], [-6.015, 7.088, 6.015], [0.0, 0.0, 6.015], [-2.005, 7.088, 6.015], [-4.056, 4.211, 7.937], [4.03, 4.245, 7.962], [0.017, 4.229, 7.974], [-1.953, 8.596, 7.89], [-1.983, 2.833, 8.049], [2.012, 2.819, 8.082], [0.022, 9.971, 8.197], [1.969, 8.431, 8.112], [-4.108, 5.899, 9.713], [0.009, 5.641, 9.927], [4.382, 5.508, 9.989], [-1.984, 7.118, 9.85], [5.95, 7.379, 10.229], [-5.92, 7.429, 10.455], [-0.684, 10.733, 10.51], [2.103, 6.722, 10.552], [-3.999, 3.956, 11.164], [-0.438, 4.136, 11.842], [-2.445, 8.677, 11.798], [-6.449, 5.535, 12.09], [-0.226, 1.668, 12.168], [1.871, 8.749, 12.208], [-2.226, 5.909, 12.195], [3.59, 4.689, 12.285], [-4.81, 7.525, 13.02], [-2.725, 3.163, 13.103], [1.129, 6.015, 13.095], [-0.704, 10.314, 13.11], [-0.543, 7.837, 13.38], [-4.465, 5.067, 13.51], [1.46, 3.575, 13.502], [5.505, 6.354, 13.48], [2.851, 7.862, 14.296], [4.766, 3.698, 14.345], [-7.232, 6.488, 14.395], [-1.276, 5.073, 14.428], [-2.823, 6.975, 14.613], [1.244, 9.744, 14.628], [-0.81, 2.656, 14.671], [3.124, 5.519, 14.689], [6.512, 5.549, 15.55], [-3.501, 4.13, 15.602], [2.523, 2.724, 15.574], [0.512, 6.976, 15.539], [4.777, 7.351, 15.918], [-5.246, 5.941, 15.924], [0.75, 4.516, 15.906], [-1.239, 8.769, 15.885], [2.104, 8.837, 16.824], [0.083, 1.742, 16.85], [-1.931, 6.011, 16.838], [4.095, 4.591, 16.845], [0.359, 10.626, 17.178], [-1.647, 3.55, 17.2], [-3.66, 7.807, 17.183], [2.342, 6.382, 17.19], [5.667, 6.434, 18.109], [-4.352, 5.024, 18.111], [1.652, 3.605, 18.109], [-0.341, 7.856, 18.096], [-1.938, 9.713, 18.367], [4.074, 8.301, 18.374], [-5.947, 6.885, 18.372], [0.057, 5.467, 18.377], [3.378, 5.519, 19.297], [1.39, 9.769, 19.276], [-0.63, 2.682, 19.302], [-2.633, 6.947, 19.296], [1.641, 7.312, 19.642], [7.665, 5.889, 19.616], [-2.363, 4.491, 19.631], [3.634, 3.066, 19.637], [-1.04, 8.809, 20.574], [4.954, 7.38, 20.578], [-5.053, 5.974, 20.569], [0.949, 4.544, 20.58], [5.228, 4.928, 20.903], [3.224, 9.198, 20.901], [1.219, 2.09, 20.908], [-0.782, 6.358, 20.921]]}, "structure_relaxed_in_r2scan": {"lattice_angstrom": [[8.019, 5.671, 0.0], [-8.019, 5.671, 0.0], [-2.442, 2.941, 36.489]], "species": ["Si", "Si", "Si", "Si", "Si", "Si", "Si", "Si", "Si", "Si", "Si", "Si", "Ti", "Ti", "Ti", "Ti", "Si", "Ti", "Ti", "Ti", "Ti", "Ga", "As", "As", "Ga", "As", "As", "Ga", "As", "As", "Ga", "Ga", "Ga", "Ga", "Ga", "As", "Ga", "Ga", "As", "As", "As", "Ga", "As", "Ga", "As", "Ga", "As", "Ga", "As", "Ga", "As", "Ga", "As", "Ga", "As", "Ga", "As", "Ga", "As", "Ga", "As", "Ga", "As", "Ga", "As", "Ga", "As", "Ga", "As", "Ga", "As", "Ga", "As", "Ga", "As", "Ga", "As", "Ga", "As", "Ga", "As", "Ga", "As", "Ga", "As", "Ga", "As", "Ga", "As", "Ga", "As", "Ga", "As", "Ga", "As", "Ga", "As", "As", "As", "As", "Ga", "Ga", "Ga", "As", "Ga", "Ga", "Ga", "Ga", "As", "As", "As", "Ga", "As", "As", "As", "Ga", "Si", "Ti", "Ti", "Ti", "Ti", "Ti", "Ti", "Ti", "Ti", "Si", "Si", "Si", "Si", "Si", "Si", "Si", "Si", "Si", "Si", "Si", "Si", "Si", "Si", "Si", "Si", "Ti", "Ti", "Ti", "Ti", "Ti", "Ti", "Ti", "Ti", "Si", "Si", "Si", "Si", "Si", "Si", "Si", "Si", "Si", "Si", "Si", "Si", "Si", "Si", "Si", "Si", "Ti", "Ti", "Ti", "Ti", "Ti", "Ti", "Ti", "Ti", "Si", "Si", "Si", "Si"], "cartesian_positions_angstrom": [[3.128, 7.718, -14.706], [-0.948, 4.931, -14.697], [-6.986, 6.316, -14.691], [-2.955, 9.104, -14.661], [3.518, 5.286, -14.474], [1.501, 9.548, -14.482], [-2.606, 6.732, -14.346], [-0.524, 2.514, -14.428], [2.692, 2.529, -13.468], [6.756, 5.395, -13.494], [-3.291, 3.97, -13.453], [0.699, 6.847, -13.454], [0.989, 4.406, -13.149], [5.121, 7.226, -13.094], [-5.051, 5.7, -13.136], [-0.954, 8.644, -13.11], [2.803, 6.244, -12.273], [4.498, 4.418, -12.239], [2.443, 8.712, -12.25], [-1.606, 5.915, -12.216], [0.33, 1.629, -12.184], [-3.803, 7.44, -11.612], [0.617, 10.408, -11.876], [-1.27, 3.539, -11.829], [2.225, 3.542, -11.056], [-1.72, 8.07, -10.645], [5.798, 6.94, -10.282], [-4.526, 5.042, -10.479], [2.04, 7.303, -9.992], [-6.063, 7.06, -9.814], [0.283, 5.527, -10.336], [3.776, 5.513, -9.874], [-0.157, 11.407, -9.768], [-2.017, 2.768, -8.15], [-1.999, 8.492, -8.115], [-3.95, 4.315, -8.126], [2.094, 8.577, -7.936], [1.921, 2.899, -7.889], [-0.045, 4.305, -8.113], [0.007, 9.887, -7.927], [3.983, 4.178, -7.888], [-4.01, 5.671, -6.015], [2.005, 7.088, -6.015], [0.0, 0.0, -6.015], [-2.005, 7.088, -6.015], [0.0, 5.671, -6.015], [-2.005, 1.418, -6.015], [4.01, 5.671, -6.015], [2.005, 1.418, -6.015], [-2.005, 8.506, -4.01], [-4.01, 4.253, -4.01], [2.005, 2.835, -4.01], [0.0, 9.924, -4.01], [2.005, 8.506, -4.01], [0.0, 4.253, -4.01], [-2.005, 2.835, -4.01], [4.01, 4.253, -4.01], [-8.019, 5.671, -2.005], [-2.005, 7.088, -2.005], [4.01, 5.671, -2.005], [2.005, 1.418, -2.005], [-4.01, 5.671, -2.005], [2.005, 7.088, -2.005], [0.0, 5.671, -2.005], [6.015, 7.088, -2.005], [2.005, 2.835, 0.0], [0.0, 9.924, 0.0], [-2.005, 2.835, 0.0], [4.01, 4.253, 0.0], [-2.005, 8.506, 0.0], [-4.01, 4.253, 0.0], [2.005, 8.506, 0.0], [0.0, 4.253, 0.0], [4.01, 5.671, 2.005], [-6.015, 7.088, 2.005], [0.0, 5.671, 2.005], [-2.005, 1.418, 2.005], [0.0, 0.0, 2.005], [-2.005, 7.088, 2.005], [-4.01, 5.671, 2.005], [2.005, 7.088, 2.005], [-2.005, 2.835, 4.01], [4.01, 4.253, 4.01], [2.005, 8.506, 4.01], [0.0, 4.253, 4.01], [2.005, 2.835, 4.01], [0.0, 9.924, 4.01], [-2.005, 8.506, 4.01], [-4.01, 4.253, 4.01], [0.0, 5.671, 6.015], [-2.005, 1.418, 6.015], [-4.01, 5.671, 6.015], [2.005, 7.088, 6.015], [4.01, 5.671, 6.015], [-6.015, 7.088, 6.015], [0.0, 0.0, 6.015], [-2.005, 7.088, 6.015], [-4.067, 4.204, 7.931], [4.017, 4.26, 7.962], [0.005, 4.198, 7.946], [-1.96, 8.625, 7.875], [-2.008, 2.819, 8.073], [2.02, 2.803, 8.09], [0.032, 9.98, 8.169], [1.965, 8.386, 8.168], [-4.105, 5.915, 9.7], [0.012, 5.639, 9.877], [4.315, 5.506, 10.027], [-1.973, 7.113, 9.803], [5.958, 7.326, 10.236], [-5.884, 7.451, 10.473], [-0.622, 10.686, 10.507], [2.058, 6.85, 10.37], [-3.992, 3.971, 11.143], [-0.405, 4.164, 11.806], [-2.402, 8.695, 11.709], [-6.467, 5.546, 12.068], [-0.23, 1.667, 12.162], [1.854, 8.746, 12.173], [-2.247, 5.878, 12.157], [3.604, 4.603, 12.283], [-4.84, 7.491, 13.064], [-2.723, 3.129, 13.054], [1.128, 6.02, 13.089], [-0.731, 10.321, 13.08], [-0.55, 7.837, 13.364], [-4.473, 5.039, 13.455], [1.447, 3.584, 13.482], [5.453, 6.34, 13.48], [2.855, 7.864, 14.269], [4.78, 3.692, 14.339], [-7.236, 6.488, 14.373], [-1.291, 5.062, 14.401], [-2.829, 6.957, 14.6], [1.196, 9.716, 14.621], [-0.838, 2.632, 14.643], [3.094, 5.509, 14.682], [6.492, 5.56, 15.548], [-3.528, 4.119, 15.574], [2.484, 2.732, 15.584], [0.48, 6.98, 15.535], [4.744, 7.334, 15.903], [-5.249, 5.954, 15.888], [0.735, 4.52, 15.882], [-1.243, 8.773, 15.866], [2.12, 8.832, 16.808], [0.117, 1.743, 16.825], [-1.91, 5.997, 16.811], [4.118, 4.593, 16.83], [0.402, 10.634, 17.155], [-1.611, 3.55, 17.17], [-3.612, 7.812, 17.15], [2.366, 6.38, 17.184], [5.712, 6.45, 18.08], [-4.303, 5.035, 18.066], [1.71, 3.625, 18.071], [-0.285, 7.878, 18.058], [-1.926, 9.707, 18.373], [4.08, 8.29, 18.38], [-5.936, 6.876, 18.38], [0.068, 5.465, 18.378], [3.398, 5.536, 19.28], [1.412, 9.788, 19.257], [-0.61, 2.696, 19.282], [-2.624, 6.951, 19.264], [1.672, 7.328, 19.632], [7.695, 5.907, 19.61], [-2.337, 4.504, 19.62], [3.668, 3.086, 19.625], [-0.964, 8.828, 20.56], [5.035, 7.399, 20.575], [-4.972, 5.977, 20.562], [1.034, 4.557, 20.568], [5.295, 4.932, 20.882], [3.3, 9.198, 20.875], [1.303, 2.097, 20.882], [-0.707, 6.37, 20.881]]}}], "notes_on_the_results": {"notes": ["in cells 2 and 3 the two interfaces together are rich in the semiconductor's anions, as the search could choose among a face's endings and add atoms; a real contact with fewer to draw on could have another barrier", "the chemical potentials given are in the middle of the range that the two crystals allow; the search could add or remove atoms at those, as if from a reservoir, and the interface energy includes what that gained; had the two crystals been their only source, with pure elements left over, the same cells would give about 1.7 J/m², or less if those elements reacted in turn", "the calculated gap is 0.2 to 0.4 eV narrower than the measured one"]}, "run_times": ["structure search with the learned potential PET-MAD, 7 runs (92 to 227 atoms): 527 to 1,346 s each on 16 vCPUs (AMD EPYC).", "r²SCAN relaxation in our DFT code, 4 runs (92 to 194 atoms): 62 to 422 s each on 16 vCPUs (AMD EPYC, Intel Xeon).", "r²SCAN single point in our DFT code (194 atoms): 420 s on 60 vCPUs (AMD EPYC).", "r²SCAN single point in our DFT code, 2 runs (92 to 144 atoms): 154 to 194 s each on 16 vCPUs (AMD EPYC).", "r²SCAN single point in our DFT code (177 atoms): 284 s on 60 vCPUs (AMD EPYC)."]}